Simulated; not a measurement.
{"formula": "YMn2AsN", "space_group": "Cmcm", "property": "magnetic ground state among collinear orders", "method": {"name": "r²SCAN", "program": "dft", "known_error": "On metals of V to Ni other than oxides and halides in our tests, it told rightly whether a magnet has a net moment or is an antiferromagnet in 82 of 96, made strong magnets' net moments 14% too large on average, and gave moments to 13 of 22 that have no magnetic order. Its competing phases and elements may have used any of our builds. Put on one zero, their energies agreed within 0.13 meV per atom in nine of ten, but about one magnetic run in fifty ended in another state."}, "notes": ["The moments are spins alone, and a site's is that within a sphere whose radius is about 0.4 of its atom's shortest bond.", "Plain r²SCAN's moments in the antiferromagnetic metals that we tested were about right where the measured ones are large, but 1 to 2 μB too high where those are about 2 μB or less. Plain r²SCAN also gives moments, small or large, to many metals that have no magnetic order."], "caution": "Some of these results are doubtful; see the notes after them.", "values": {"magnetic_order": "antiferromagnetic", "kind_of_order_is_decided_in_this_method": true, "net_moment_μB_per_formula_unit": 0.0, "site_moments_μB": {"Mn": [2.89, -2.89]}, "list_of_orders": [{"order": "the ground state's order (spins opposed in none of the Mn–Mn pairs at 2.71 Å, all at 2.83 Å and all at 3.84 Å)", "energy_meV_per_magnetic_atom": -199}, {"order": "spins opposed in all of the Mn–Mn pairs at 2.71 Å, none at 2.83 Å and all at 3.84 Å", "energy_meV_per_magnetic_atom": -153}, {"order": "spins opposed in half of the Mn–Mn pairs at 2.71 Å, none at 2.83 Å and all at 3.84 Å", "energy_meV_per_magnetic_atom": -130}, {"order": "spins opposed in none of the Mn–Mn pairs at 2.71 Å, none at 2.83 Å and all at 3.84 Å", "energy_meV_per_magnetic_atom": -112}, {"order": "parallel spins", "energy_meV_per_magnetic_atom": 0}]}, "structure": {"cell": {"a": 3.624, "b": 11.497, "c": 7.22}, "sites": [["Y", "4c", 0, 0.4644, 0.25], ["Mn", "8f", 0, 0.1601, 0.0544], ["As", "4c", 0, 0.7415, 0.25], ["N", "4a", 0, 0, 0]], "relaxed_in": "r²SCAN", "starting_structure": "a calculated one, made by putting other elements into a structure from the Materials Project or the Crystallography Open Database and relaxing it with the learned potential PET-OMat"}, "ground_state": {"method": "r²SCAN", "program": "dft", "energy_above_hull_meV_per_atom": 41}, "notes_on_the_results": {"notes": ["By their coarse meshes of k-points, the list's energies can be several meV off.", "Spins are opposed in all of the Mn–Mn pairs at 2.82 Å and in none at 2.86 Å. The pairs that N bridges at over 140° are Mn–N–Mn at 3.76 Å (180°), all opposed.", "This is the lowest state found from 19 collinear starts. The list's distances and energies, per Mn, are from rougher runs with fewer k-points, on the structure relaxed from parallel spins. With the two compared states relaxed and with the full k-points, this state lies 262 meV per Mn below parallel spins. The list leaves out further states, from −103 up."]}}